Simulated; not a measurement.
{"step": "Ir(C2H4)2(acac)* + H* → Ir(C2H4)2* + Hacac*", "abbreviations": {"Hacac": "acetylacetone (enol), C5H8O2", "acac": "acetylacetonate, C5H7O2"}, "face": "Ir(211)", "about": "Part of a network of reactions for the thermal atomic layer deposition of Ir on itself. The slab was cut from the crystal at rev-vdW-DF2's lattice (a = 3.859 Å), and is 8.5 Å thick, with its lowest 50% of atoms held. It has (111) terraces three atoms wide, between (100) steps. In rev-vdW-DF2's tests of this slab with Cl, CO and an adatom, a finer k-mesh than the energies' moved an energy of adsorption by up to 0.008 eV (0.4%), a wider cell (where the site was the same) by 0.009 eV (0.5%), and more held layers by 0.02 eV (1.2%), where the percentages are of those energies' mean size.", "method": "Plane-wave PAW DFT in our DFT code. rev-vdW-DF2 made the structures and vibrations, from starts that learned potentials proposed, and r²SCAN+rVV10, optB88-vdW and RPBE are single points on those structures. optB88-vdW is close kin to rev-vdW-DF2, so their agreement shows little, and RPBE has no dispersion, so it binds large fragments too weakly. A star marks what is adsorbed. Each fragment is alone in its cell on a clean face, where a film that grows is crowded and rough. Energies are electronic, with no zero-point energy unless they say so. The slab is Ir120, with its lowest 60 atoms held, in a cell of 1.82 nm² by 27.5 Å, with a dipole correction. Its k-mesh is 2×2 shifted for structures and 2×2 shifted for energies, which are extrapolated from a Gaussian smearing of 0.2 eV. Each energy had a search for lower electronic states. rev-vdW-DF2's also tested for a magnet, and the other methods have spin only where it found one. Wavenumbers are with the slab held still, so by the reduced mass the stretch of a bond to one of its atoms is too low, by up to about half where that atom is much the lighter. Reactants and products are each at their lowest found, and apart, from runs that aren't among those timed here. For a metal complex that any cycle doses, a whole silane, H2, O2, O3 and N2O, that is only among the forms in which it lands from the gas. Atoms count as bonded within 1.22 times the sum of their covalent radii plus 0.1 Å, and hollows of different stacking aren't told apart.", "search": "The learned potential PET-MAD began 64 scans, and refined the lowest. Another learned potential climbed from 32 copies of the lowest tops. DFT tried 2 of the lowest paths, and a lower one may exist. Moves between sites and conformers are taken to be faster than the step. One calculator jumped between all these structures, which is the likely cause of any warning on its trajectory's energy.", "known_errors": ["Against 15 barriers of small molecules on Ru, Rh, Ir and NiAl, derived from measurements (three are those of functionals that match molecular beams, one of them RPBE), the mean absolute error was 0.41 eV (46% of the mean size) in rev-vdW-DF2, 0.50 (55%) in r²SCAN+rVV10, 0.35 (39%) in optB88-vdW and 0.16 (18%) in RPBE. On average rev-vdW-DF2 put the 7 from the gas 0.56 eV (77%) too low, the 5 splittings on the surface 0.29 eV (31%) too low and the 3 recombinations 0.28 eV (22%) too high. In rev-vdW-DF2, 29 differences between them of over 0.2 eV (0.87 on average) were 58% off, and 86% had the right sign. So rev-vdW-DF2 missed our pass mark (0.2 eV and 25%, with differences under 50% off and 85% right in sign). RPBE met it. Trends between faces are barely tested. No measured case had a halogen, a precursor or a large ligand, or was on Mo or a silicide.", "In all 26 whole reactions that were checked against tabulated enthalpies (of metal halides, carbonyls and RuO₄), all four methods put the way from the gaseous precursor to the film too far uphill, by a mean 1.6 to 1.9 eV a molecule (47% to 57% of the mean size). Their spread doesn't show this error, and how it's shared among the steps is unknown.", "A random 162 steps were searched again on PET-MAD alone, about three times as hard and from another seed. In rev-vdW-DF2 its top was over 0.1 eV lower (about 14% of a typical barrier) in 24, and that much higher in 11. Only 10 of the lower ones were converged saddles that lead to the products, and those were at most 0.5 eV lower.", "As a test of the program alone, VASP made r²SCAN+rVV10 single points on the same structures for 1099 steps of smaller fragments without spin. Its barriers differed from our DFT code's by a mean 0.004 eV (0.6% of their mean size), and by at most 0.03."], "outcome": "The top is a saddle that was converged on DFT's forces, with a negative curvature along its mode. DFT relaxations from its two sides gave the structures before and after it. Those could stop at 0.05 eV/Å, so either may be a shelf and no true minimum. It's the highest point of a path of several stages, not all of which DFT followed. The reactants are still whole on both sides of this saddle, so it only changes how they're bound. A further search went on from there towards the products, and its top lies 0.22 eV lower in rev-vdW-DF2, though that is no converged saddle.", "top_above_the_reactants_eV": {"r²SCAN+rVV10": 0.89, "optB88-vdW": 0.75, "RPBE": 0.65}, "reaction_energy_eV": {"rev-vdW-DF2": -1.63, "r²SCAN+rVV10": -1.61, "optB88-vdW": -1.53, "RPBE": -1.84, "range": "0.31 eV, 19% of their mean size (0.10 eV without RPBE)", "signs": "agree"}, "rates": {"about": "By transition-state theory, at kT/h over the highest in free energy of the top and the two sides, with no tunnelling, diffusion or count of equivalent paths. Where two fragments meet, a constant is per site, and is to be multiplied by both coverages. The adsorbate's atoms vibrate harmonically on a rigid slab, with imaginary modes and those under 50 cm⁻¹ raised to that, which understates the entropy of what is loosely bound.", "°C": [200, 300, 400], "forward": {"rev-vdW-DF2_zero_point_change_to_the_top_eV": -0.01, "rev-vdW-DF2_prefactor_over_the_top_at_300_°C_per_s": "7.1e+12", "log10_rate_constant_per_s": {"rev-vdW-DF2": [4.3, 5.9, 7.0], "r²SCAN+rVV10": [3.5, 5.2, 6.4], "optB88-vdW": [4.9, 6.4, 7.4], "RPBE": [6.0, 7.2, 8.1], "range": [2.5, 2.0, 1.7], "range_without_RPBE": [1.4, 1.2, 1.0]}}, "backward": {"rev-vdW-DF2_zero_point_change_to_the_top_eV": -0.09, "rev-vdW-DF2_prefactor_over_the_top_at_300_°C_per_s": "7.4e+11", "log10_rate_constant_per_s": {"rev-vdW-DF2": [-13.1, -8.7, -5.7], "r²SCAN+rVV10": [-13.8, -9.3, -6.1], "optB88-vdW": [-11.5, -7.4, -4.5], "RPBE": [-13.7, -9.2, -6.1], "range": [2.3, 1.9, 1.6], "range_without_RPBE": [2.3, 1.9, 1.6]}}}, "in_rev-vdW-DF2": {"apart": {"Ir(C2H4)2(acac)*": "Ir to 2 Ir; C to 1 Ir (×3); H to 1 Ir; O to 1 Ir (×2)", "H*": "H to 2 Ir", "Ir(C2H4)2*": "Ir to 5 Ir; C to 2 Ir; H to 1 Ir", "Hacac*": "C to 1 Ir (×3); O to 1 Ir"}, "along_the_path": {"before": {"eV_against_the_top_on_the_structures_mesh": -0.13, "parting_Ir1–O27_Å": 2.05, "forming_O19–H28_Å": 3.65, "bonded": "Ir to 1 Ir; C to 1 Ir (×3); H to 1 Ir; O to 1 Ir; H to 2 Ir"}, "top": {"eV_against_the_top_on_the_structures_mesh": 0.0, "parting_Ir1–O27_Å": 2.12, "forming_O19–H28_Å": 3.54, "bonded": "Ir to 2 Ir; C to 1 Ir (×3); H to 1 Ir; O to 1 Ir; H to 2 Ir"}, "after": {"eV_against_the_top_on_the_structures_mesh": -0.06, "parting_Ir1–O27_Å": 2.19, "forming_O19–H28_Å": 3.46, "bonded": "Ir to 3 Ir; C to 1 Ir (×3); H to 1 Ir; O to 1 Ir; H to 2 Ir"}}, "at_the_top": {"bonds_to_the_slab_Å": {"Ir1–Ir(s)": [2.62, 2.78], "C2–Ir(s)": [2.31], "H3–Ir(s)": [1.92], "C18–Ir(s)": [2.22], "O19–Ir(s)": [2.08], "C20–Ir(s)": [2.17], "H28–Ir(s)": [1.73, 1.88]}, "own_bonds_Å": {"Ir1–C2": 2.11, "C2–H3": 1.16, "Ir1–C5": 2.08, "C2–C5": 1.45, "Ir1–C8": 2.18, "Ir1–C11": 2.12, "C8–C11": 1.42, "C14–C18": 1.51, "C18–O19": 1.35, "C18–C20": 1.46, "C20–C22": 1.46, "C22–C23": 1.5, "Ir1–O27": 2.12, "C22–O27": 1.27}, "bader_charge_e": -0.1, "bader_charges_e": {"Ir1": 0.65, "C2": -0.21, "C5": -0.05, "C8": -0.1, "C11": -0.08, "C14": 0.03, "C18": 0.55, "O19": -1.01, "C20": -0.12, "C22": 0.82, "C23": -0.0, "O27": -1.1}, "work_function_eV": {"clean": 5.53, "with_it": 4.47}, "d_band_centre_of_the_bonded_atoms_when_clean_eV": -2.05, "largest_move_of_a_slab_atom_Å": 0.12, "wavenumbers_cm-1": "39i 45 67 89 100 113 121 136 146 151 164 174 184 217 227 246 259 286 301 330 333 383 390 407 439 482 491 497 515 544 592 635 727 749 799 813 818 863 889 899 902 953 964 987 990 992 1006 1009 1108 1128 1139 1143 1176 1187 1196 1248 1330 1340 1347 1383 1403 1404 1407 1410 1427 1445 1463 1464 1491 2303 2922 2924 2938 2977 2997 3015 3026 3034 3034 3039 3042 3056 3100 3113", "structure_Å": "Ir1 0.00 0.00 1.95; C2 -0.69 -1.95 2.38; H3 -1.52 -2.52 1.79; H4 0.07 -2.65 2.73; C5 -1.28 -0.97 3.27; H6 -0.99 -0.96 4.32; H7 -2.30 -0.63 3.07; C8 1.42 -0.16 3.60; H9 1.12 -0.86 4.37; H10 1.67 0.85 3.95; C11 1.98 -0.63 2.39; H12 2.13 -1.70 2.20; H13 2.66 0.01 1.82; C14 -3.70 3.11 2.83; H15 -4.58 2.66 2.35; H16 -3.81 4.20 2.83; H17 -3.64 2.74 3.87; C18 -2.45 2.69 2.10; O19 -2.31 1.35 1.99; C20 -1.28 3.56 2.09; H21 -1.46 4.56 2.50; C22 0.12 3.18 2.19; C23 1.07 4.28 2.55; H24 0.94 4.53 3.62; H25 2.11 3.97 2.38; H26 0.85 5.19 1.97; O27 0.63 2.02 2.08; H28 -5.26 0.70 0.15; Ir(s) -1.63 0.86 0.08; Ir(s) -0.98 -1.82 0.09; Ir(s) -2.10 3.57 0.09; Ir(s) -5.88 -0.03 -1.30; Ir(s) -4.01 1.80 -0.72"}}, "notes": ["Whatever has over nine atoms other than H is in a wider cell than the rest. Each energy is taken against its own cell's clean slab."], "run_times": ["a search for a fragment's poses with the learned potential PET-MAD (147 atoms): 2,318 s on 16 vCPUs (AMD EPYC).", "a search for a step's saddles with the learned potential PET-MAD, 2 runs (148 atoms): 4,516 to 7,477 s each on 16 vCPUs (AMD EPYC, Intel Xeon).", "rev-vdW-DF2 search for a saddle and its ends in our DFT code, with the learned potential PET-MAD choosing the steps, 2 runs (148 atoms): 3,904 to 36,740 s each on 16 vCPUs (AMD EPYC, Intel Xeon).", "rev-vdW-DF2 relaxation of a slab in our DFT code (120 atoms): 117 s on 16 vCPUs (AMD EPYC).", "rev-vdW-DF2 single point on a slab in our DFT code, with a search for lower electronic states, 3 runs (120 to 148 atoms): 104 to 1,313 s each on 16 vCPUs (AMD EPYC, Intel Xeon).", "r²SCAN+rVV10 single point on a slab in our DFT code, with a search for lower electronic states, 2 runs (120 to 148 atoms): 311 to 581 s each on 16 vCPUs (AMD EPYC, Intel Xeon).", "optB88-vdW single point on a slab in our DFT code, with a search for lower electronic states, 2 runs (120 to 148 atoms): 120 to 128 s each on 16 vCPUs (AMD EPYC, Intel Xeon).", "RPBE single point on a slab in our DFT code, with a search for lower electronic states, 2 runs (120 to 148 atoms): 76 to 324 s each on 16 vCPUs (AMD EPYC, Intel Xeon).", "searches for saddles and their ends with a learned potential, and not DFT (148 atoms): 36 s on one shared H100.", "rev-vdW-DF2 force constants of an adsorbate by finite differences in our DFT code, 5 runs (148 atoms): 2,381 to 6,142 s each on 16 vCPUs (AMD EPYC, Intel Xeon)."]}